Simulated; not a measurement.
{"formula": "TeSO4", "space_group": "Ima2", "property": "large polarons", "method": {"name": "r²SCAN, by Fröhlich's model and Feynman's solution of it, from the band masses, the Born charges and the vibrations at Γ", "program": "dft", "known_error": "In our tests on six simple semiconductors and halides, the electrons' coupling lay within 20% of the value that follows from measurements in five (listed by Devreese, arXiv:cond-mat/0004497) and was half of it in CuCl (whose measured phonon we took from memory), and holes, edges of d or f bands and compounds of Pb, Bi or Po weren't tested."}, "notes": ["The values leave out spin–orbit coupling.", "The remaining notes are on the crystal's structure and ground state.", "The gap in r²SCAN is typically 20 to 30% too narrow, by our tests.", "With spin–orbit coupling a gap in r²SCAN is usually too narrow, so it needn't be nearer the real one than the gap without."], "caution": "Some of these results are doubtful; see the notes after them.", "values": {"electron_frohlich_coupling": null, "electron_polaron_binding_meV": null, "electron_polaron_mass_m_e": null, "hole_frohlich_coupling": null, "hole_polaron_binding_meV": null, "hole_polaron_mass_m_e": null, "mean_longitudinal_polar_phonon_meV": null}, "structure": {"cell": {"a": 6.582, "b": 12.259, "c": 4.478}, "sites": [["Te", "4b", 0.25, 0.1373, 0], ["S", "4b", 0.25, 0.6253, 0.2722], ["O", "4b", 0.25, 0.2012, 0.6138], ["O", "4b", 0.25, 0.5056, 0.1798], ["O", "8c", 0.072, 0.636, 0.5011]], "relaxed_in": "r²SCAN", "starting_structure": "a guess, made by putting other elements into another crystal's structure, and relaxing or resizing it with learned potentials"}, "ground_state": {"method": "r²SCAN", "program": "dft", "energy_above_hull_meV_per_atom": 92, "magnetic_order": "none"}, "notes_on_the_results": {"notes": ["A vibration at Γ is imaginary, at 48i cm⁻¹, so the crystal would distort. That vibration's kinetic energy is 79% O and 15% S. The model can't be solved with that vibration. ε∞, which doesn't depend on the vibrations, is 4.07."]}, "run_times": {"this_property": ["r²SCAN DFPT Γ-point phonons, permittivity and Born charges with their ground state (12 atoms, 48 k-points, 324-point k-mesh for the density and further k-points of its own for the field's response): 50 s on 16 vCPUs (AMD EPYC).", "r²SCAN single point with band energies, 2 runs (12 atoms, 48 k-points): 10 s (bands at 105 k-points) and 27 s (bands at 392 k-points) on 16 vCPUs (AMD EPYC).", "r²SCAN single point with band energies, 2 runs (12 atoms, 48 k-points): 8 s (bands at 11 k-points) and 9 s (bands at 15 k-points) on 4 vCPUs (AMD EPYC).", "Together these used 24 vCPU-minutes."]}}